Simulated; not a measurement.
{"formula": "RbSr(CO3)F", "space_group": "P-6m2", "property": "Seebeck coefficient against doping and temperature", "of": {"carriers": "electrons"}, "method": {"name": "Boltzmann equation at a constant relaxation time, on HSE06's bands with spin–orbit coupling, as our own script fitted them to its levels and r²SCAN's", "program": "The DFT code and BoltzTraP2 26.3.1", "known_error": "In our only tests with gaps over 1 eV in r²SCAN, on three oxides and TiCoSb, whose gaps reach 2.2 eV, it fell short of all 14 measured coefficients, typically by a third."}, "notes": ["BoltzTraP2 interpolated the bands from 60 k-points that symmetry leaves distinct, and misses further points near the edges by about 1 meV.", "Each mass is that of one parabolic band with as many electrons and the same conductivity or Seebeck coefficient.", "The values without an axis are for grains of all orientations side by side.", "While one sign of carrier conducts, the coefficient depends on how the relaxation time changes with energy, and not on its length. The second set of values has scattering in proportion to the density of states, which in doped crystals missed measurements by more, nearly always falling short, and sometimes had the wrong sign.", "The highest power factor is sought among the dopings of 10¹⁷ to 10²¹ per cm³ that give the coefficient the carriers' own sign, and leave the Fermi level within 0.5 eV of the gap.", "Doping only moves the Fermi level in the static crystal's bands, which is crude at 10²¹ per cm³. Phonon drag and polarons are left out, and whether the crystal can be so doped or so heated isn't calculated.", "The remaining notes are on the crystal's structure and ground state.", "The gap in r²SCAN is typically 20 to 30% too narrow, by our tests."], "caution": "Some of these results are doubtful; see the notes after them.", "structure": {"cell": {"a": 5.291, "c": 4.794}, "sites": [["Rb", "1a", 0, 0, 0], ["Sr", "1d", "1/3", "2/3", 0.5], ["C", "1f", "2/3", "1/3", 0.5], ["O", "3k", 0.8073, 0.1927, 0.5], ["F", "1c", "1/3", "2/3", 0]], "relaxed_in": "r²SCAN", "starting_structure": "a measured one from the Crystallography Open Database"}, "values": {"net_doping_per_cm3": [1e+18, 1e+19, 1e+20, 1e+21], "seebeck_coefficient_microvolt_per_K": {"300 K": [-420, -228, -77, null], "600 K": [-510, -314, -136, null], "900 K": [-563, -366, -179, null]}, "seebeck_coefficient_with_scattering_by_density_of_states_microvolt_per_K": {"300 K": [-372, -185, -52, null], "600 K": [-463, -268, -100, null], "900 K": [-515, -319, -138, null]}, "seebeck_coefficient_by_axis_microvolt_per_K": {"a": {"300 K": [-420, -228, -76, null], "600 K": [-510, -314, -136, null], "900 K": [-563, -366, -179, null]}, "c": {"300 K": [-421, -229, -77, null], "600 K": [-511, -315, -136, null], "900 K": [-564, -367, -180, null]}}, "conductivity_over_relaxation_time_1e18_per_ohm_m_s": {"300 K": [0.049, 0.49, 4.8, null], "600 K": [0.048, 0.48, 4.7, null], "900 K": [0.047, 0.47, 4.7, null]}, "conductivity_over_relaxation_time_by_axis_1e18_per_ohm_m_s": {"a": {"300 K": [0.048, 0.48, 4.7, null], "600 K": [0.047, 0.47, 4.6, null], "900 K": [0.046, 0.46, 4.6, null]}, "c": {"300 K": [0.051, 0.51, 5.0, null], "600 K": [0.05, 0.5, 5.0, null], "900 K": [0.05, 0.5, 4.9, null]}}, "fermi_level_above_the_conduction_band_bottom_eV": {"300 K": [-0.06, 0.01, 0.13, null], "600 K": [-0.18, -0.05, 0.12, null], "900 K": [-0.31, -0.13, 0.09, null]}, "conductivity_mass_in_electron_masses": {"300 K": [0.57, 0.57, 0.59, null], "600 K": [0.58, 0.58, 0.59, null], "900 K": [0.59, 0.59, 0.6, null]}, "seebeck_mass_in_electron_masses": {"300 K": [0.57, 0.57, 0.57, null], "600 K": [0.57, 0.57, 0.57, null], "900 K": [0.57, 0.57, 0.57, null]}, "highest_power_factor_over_relaxation_time_1e10_W_per_m_K2_s": {"300 K": 3.2, "600 K": 8.8, "900 K": 16}, "doping_at_that_power_factor_per_cm3": {"300 K": 4e+19, "600 K": 1e+20, "900 K": 2e+20}, "seebeck_coefficient_at_that_power_factor_microvolt_per_K": {"300 K": -130, "600 K": -131, "900 K": -134}, "gap_of_these_bands_eV": 5.96}, "ground_state": {"method": "r²SCAN", "program": "dft", "energy_above_hull_meV_per_atom": 0, "magnetic_order": "none"}, "notes_on_the_results": {"notes": ["The bands are r²SCAN's, corrected by a fit to HSE06's own levels at 60 k-points. Near the edges the fit misses a point that is left out of it by about 1 meV, on average.", "The bands have a gap of 5.96 eV, against a gap of 4.77 eV in r²SCAN with spin–orbit coupling.", "Within 0.3 eV of their bottom, the conduction bands have minima at Γ (one valley).", "A null Seebeck coefficient at one doping is where the Fermi level would lie over 0.5 eV beyond the gap, which wasn't calculated."]}, "run_times": {"this_property": ["r²SCAN+SOC single point with band energies, 2 runs (7 atoms, 5×5×5 k-mesh): 7 s (bands at 40 k-points) and 9 s (bands at 52 k-points) on 16 vCPUs (AMD EPYC).", "r²SCAN+SOC single point with band energies (7 atoms, 5×5×5 k-mesh, bands at 12 k-points): 11 s on 4 vCPUs (AMD EPYC).", "Gaussian-process model of a hybrid's correction to the bands, 3 runs: 1 to 2 s each on 4 vCPUs (Intel Xeon), summing to 4 s.", "HSE06+SOC single point with band energies, 2 runs (7 atoms, 4×4×4 k-mesh, light settings): 75 s (bands at 20 k-points) and 1.8 min (bands at 28 k-points) on 16 vCPUs (AMD EPYC).", "BoltzTraP2, band interpolation and Boltzmann transport (7 atoms, 8 bands, 60 irreducible k-points): 4 s on 4 vCPUs (Intel Xeon).", "BoltzTraP2, band interpolation and search for valleys (7 atoms, 8 bands, 60 irreducible k-points): 3 s on 4 vCPUs (Intel Xeon).", "Together these used 55 vCPU-minutes."]}}